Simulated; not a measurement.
{"material": "amorphous SiO₂/largely crystalline HfO₂ with an oxide layer of 75% Sc and 25% C", "family": "dipole layers between amorphous silica and largely crystalline hafnia", "design": {"dopant": "Sc", "codopant": "C", "share": 25}, "added_cations_1e14_per_cm2": {"C": 1.81, "Sc": 5.44}, "method": "Learned potentials made this structure. NEP89 quenched the two films, and PET-MAD relaxed them, and then, with every mass set to 25 u, melted the middle of the stack at 5000 K, held it at 3200 K for 4.5 ps, cooled it to 1400 K in 9 ps and then to 100 K, and relaxed it. r²SCAN at 500 eV (PAW, Γ point, dipole correction) then relaxed it for up to 12 steps, towards 0.12 eV/Å. Atoms tagged 0 stayed where the potentials put them, and those tagged 2 moved as one body. The undoped stacks' and crystalline oxides' values were calculated beforehand in the DFT code, with the same PAW files. A threshold shift is the vacuum step of a blank, which is the same stack with a layer of HfO₂, less this stack's. In trials with C alone, no chain of bonds joined the silica to the hafnia in 12 of 16 cells. The shift of such a cell is that of two separate faces with the oxide between them, and not of a bonded gate stack. About half of the carbon was free CO₂.", "check_against_measurements": "This method missed its check: for six elements, differences between mean shifts were 0.32 V off, where 0.25 was allowed and predicting no change gives 0.44. That supports a large change's direction, and not its size. The other quantities are unchecked. No measured shift was compared for C. Measured with Sc alone, in other stacks: −0.05 V for a whole film of its oxide, with fixed charge taken out (Adachi et al., ECS Transactions 11(4), 157, 2007).", "limits": "There is no silicon channel, gate metal or fixed charge, and the layer was put at the interface by hand. The potentials have no explicit long-range electrostatics. PET-MAD's energies favour large dipoles more than r²SCAN's do, so it probably exaggerates differences between layers. The slab's free faces can set its gap. The melt's height is fixed by an assumed volume for each oxide, which the added thickness mostly repeats.", "note": "This is one small glass. Its step scatters from glass to glass by 0.6 to 1.2 V, depending on the layer, so only the mean of many is a prediction. A state's shares are as the DFT code divides it among the atoms, and another division would give other shares.", "zero_of_the_shifts": "The blank only adds HfO₂ to HfO₂, which should shift nothing, yet its vacuum step lies 0.26 ± 0.05 V from that of the stack with no layer, for an unknown cause. So the zero of these shifts is unsure by about that much, and those from the blank were mostly more negative than the measured ones. This layer's mean shift is negative from the blank and positive from the stack with no layer, so the calculation doesn't show which way it moves a threshold.", "threshold_shift_of_all_cells_V": {"mean": -0.112, "standard_error": 0.085, "cells": 128, "mean_from_the_stack_with_no_layer": 0.152}, "r2SCAN": {"vacuum_step_hafnia_less_silica_eV": -1.809, "slab_gap_eV": 4.192, "highest_filled_state_shares": {"O": 0.94, "Si": 0.03, "Hf": 0.01, "C": 0.0, "Sc": 0.02}, "lowest_empty_state_shares": {"O": 0.37, "Si": 0.0, "Hf": 0.52, "C": 0.01, "Sc": 0.1}, "threshold_shift_V": 0.782, "largest_force_left_eV_per_angstrom": 0.118, "dopants": {"C": {"effective_coordination_number": 2.46, "oxygen_bond_angstrom": 1.221, "share_of_its_oxygens_on_Si": 0.0, "share_of_its_oxygens_on_Hf": 0.2}, "Sc": {"effective_coordination_number": 4.78, "oxygen_bond_angstrom": 2.073, "share_of_its_oxygens_on_Si": 0.46, "share_of_its_oxygens_on_Hf": 0.62}}, "Si_O_Si_bridges": 42, "oxygens_on_one_Si": 12, "O_O_bonds": 0}, "structure_from_the_learned_potentials": {"cell_angstrom": [10.5, 10.5, 29.0], "elements": "O Si O Si O O O O O O Si O Si O O O O Si O Si O O O Si O O Si O O O O Si Si Si O O Si O Si O O O O O O O Si Si Si O Si O Si Si O Si O O O O Si O Si Si O O O O O O Si O O Hf O O O O O O O Hf O O Hf O O Hf Hf Hf Hf O O O O O Hf O O O O O Hf O Hf Hf Hf O Hf O Hf Hf O O O Hf O Hf Hf O O O O Hf O O O O O O Hf O O Hf O O Hf O O Hf Hf O O O C O Sc Sc Sc O O C O O Sc Sc O O O Sc O O O O O", "tags": "100011000101101101011011100110011111000111001110001001111000010000000100112112122211122211122211212112212121122112112112212212222112221121122211111111111111111111111", "positions_angstrom": [[1.664, 3.572, 9.967], [8.499, 0.38, 6.369], [6.005, 5.307, 7.961], [9.253, 5.872, 6.904], [6.819, 1.791, 12.026], [6.846, 3.688, 9.956], [2.183, 1.842, 8.15], [8.112, 10.235, 7.812], [0.698, 2.908, 6.23], [6.236, 8.949, 9.191], [9.8, 2.844, 7.077], [9.777, 5.59, 10.428], [1.058, 2.192, 9.259], [5.594, 0.103, 7.343], [3.283, 3.158, 12.088], [9.107, 0.472, 11.45], [1.512, 9.627, 7.818], [6.65, 8.342, 10.622], [10.091, 1.973, 8.413], [9.375, 7.012, 9.748], [4.306, 3.89, 9.612], [7.318, 10.379, 5.357], [6.946, 0.888, 9.736], [3.105, 4.016, 10.695], [6.886, 9.609, 11.654], [7.854, 5.862, 6.072], [1.434, 7.113, 6.055], [0.934, 9.596, 11.842], [2.568, 8.413, 9.848], [1.994, 0.681, 5.789], [9.397, 4.352, 7.443], [1.297, 8.322, 10.923], [0.228, 0.554, 11.752], [9.689, 6.616, 16.744], [0.304, 4.42, 12.765], [2.794, 5.261, 13.714], [5.011, 2.874, 6.154], [5.503, 6.865, 5.854], [4.252, 7.87, 5.862], [8.077, 7.538, 10.548], [1.408, 7.098, 11.987], [0.947, 1.14, 10.431], [9.069, 6.907, 8.168], [4.816, 9.271, 5.146], [0.04, 8.078, 9.939], [3.204, 5.569, 11.157], [7.06, 3.312, 11.528], [2.5, 8.381, 8.21], [2.096, 2.129, 6.545], [8.59, 2.023, 6.347], [2.804, 6.408, 12.497], [5.71, 4.23, 5.573], [5.738, 3.947, 8.838], [9.55, 4.874, 11.856], [8.651, 3.544, 11.648], [7.51, 0.549, 11.24], [5.721, 7.25, 11.28], [1.685, 7.072, 7.674], [0.053, 6.23, 5.936], [9.991, 10.393, 6.063], [1.025, 9.971, 6.288], [6.11, 4.284, 12.445], [6.66, 10.376, 8.525], [6.28, 5.552, 6.36], [3.852, 8.416, 7.329], [5.303, 1.534, 5.272], [3.381, 3.003, 6.12], [5.571, 2.79, 7.699], [1.128, 8.597, 5.46], [2.446, 5.324, 17.946], [5.718, 0.02, 5.72], [2.946, 6.941, 5.369], [8.144, 5.245, 20.21], [4.719, 9.167, 17.675], [6.365, 9.24, 22.034], [2.843, 9.922, 18.204], [10.056, 0.295, 18.08], [6.363, 3.994, 22.036], [6.344, 2.805, 14.735], [8.116, 3.667, 23.846], [8.115, 8.919, 23.847], [4.613, 5.108, 22.329], [9.744, 5.584, 18.087], [1.078, 5.323, 20.191], [6.436, 0.939, 19.669], [9.864, 9.242, 22.031], [1.122, 1.225, 23.794], [8.114, 10.356, 22.321], [9.774, 6.896, 19.742], [2.841, 6.458, 19.636], [6.252, 6.769, 19.786], [9.867, 1.267, 21.84], [4.616, 1.225, 23.793], [2.862, 3.995, 22.036], [3.255, 2.259, 14.644], [0.426, 6.286, 15.76], [4.616, 10.355, 22.322], [2.983, 1.98, 17.813], [1.112, 3.665, 23.854], [8.227, 0.319, 20.22], [9.087, 8.826, 14.315], [6.364, 6.518, 21.844], [2.864, 7.771, 23.426], [4.524, 7.796, 19.236], [2.864, 2.518, 23.421], [2.889, 0.919, 16.124], [9.865, 2.521, 23.422], [7.131, 3.855, 16.518], [7.888, 4.126, 18.54], [1.11, 8.918, 23.848], [1.114, 5.106, 22.329], [10.01, 1.319, 19.717], [6.963, 9.673, 14.696], [2.867, 1.272, 21.834], [4.569, 0.312, 20.198], [2.747, 1.036, 19.591], [4.61, 3.665, 23.85], [0.817, 9.395, 17.784], [2.518, 5.498, 15.834], [9.868, 3.99, 22.035], [8.107, 1.228, 23.791], [8.019, 7.782, 19.759], [1.12, 6.478, 23.798], [1.113, 10.358, 22.321], [5.614, 7.724, 16.626], [2.869, 6.521, 21.842], [2.863, 9.246, 22.039], [9.864, 6.517, 21.844], [8.116, 6.477, 23.799], [1.084, 3.895, 15.313], [6.245, 5.923, 16.111], [6.363, 1.268, 21.835], [4.616, 8.915, 23.847], [6.365, 7.769, 23.426], [6.584, 5.712, 18.146], [6.665, 2.778, 19.161], [9.865, 7.774, 23.423], [1.29, 2.496, 19.81], [1.143, 7.767, 19.304], [6.362, 2.52, 23.419], [8.116, 5.107, 22.326], [4.615, 6.475, 23.804], [9.562, 3.027, 18.669], [1.094, 10.47, 20.154], [8.032, 9.255, 14.509], [3.061, 7.357, 15.871], [6.748, 6.22, 12.565], [0.938, 4.029, 18.648], [4.463, 8.166, 14.736], [6.178, 10.344, 18.062], [8.523, 3.295, 14.882], [7.343, 3.271, 15.339], [9.78, 8.04, 17.464], [0.576, 1.448, 13.027], [4.566, 3.613, 13.903], [1.652, 3.002, 13.467], [1.321, 10.283, 16.073], [8.728, 5.789, 12.939], [3.684, 7.629, 13.049], [9.912, 4.836, 14.615], [8.397, 6.128, 15.891], [6.071, 6.766, 14.281], [4.248, 9.992, 15.823], [4.546, 4.844, 15.647], [4.571, 5.461, 20.232]]}, "structure_after_r2SCAN": {"cell_angstrom": [10.5, 10.5, 29.0], "elements": "O Si O Si O O O O O O Si O Si O O O O Si O Si O O O Si O O Si O O O O Si Si Si O O Si O Si O O O O O O O Si Si Si O Si O Si Si O Si O O O O Si O Si Si O O O O O O Si O O Hf O O O O O O O Hf O O Hf O O Hf Hf Hf Hf O O O O O Hf O O O O O Hf O Hf Hf Hf O Hf O Hf Hf O O O Hf O Hf Hf O O O O Hf O O O O O O Hf O O Hf O O Hf O O Hf Hf O O O C O Sc Sc Sc O O C O O Sc Sc O O O Sc O O O O O", "tags": "100011000101101101011011100110011111000111001110001001111000010000000100112112122211122211122211212112212121122112112112212212222112221121122211111111111111111111111", "positions_angstrom": [[1.648, 3.538, 9.978], [8.499, 0.38, 6.369], [6.005, 5.307, 7.961], [9.253, 5.872, 6.904], [6.852, 1.787, 12.022], [6.847, 3.68, 9.949], [2.183, 1.842, 8.15], [8.112, 10.235, 7.812], [0.698, 2.908, 6.23], [6.246, 8.939, 9.162], [9.8, 2.844, 7.077], [9.812, 5.597, 10.371], [1.051, 2.164, 9.252], [5.594, 0.103, 7.343], [3.306, 3.168, 12.054], [9.112, 0.443, 11.441], [1.512, 9.627, 7.818], [6.618, 8.331, 10.592], [10.091, 1.973, 8.413], [9.359, 7.024, 9.742], [4.3, 3.898, 9.591], [7.318, 10.379, 5.357], [6.934, 0.886, 9.736], [3.095, 4.009, 10.66], [6.896, 9.59, 11.623], [7.854, 5.862, 6.072], [1.434, 7.113, 6.055], [0.944, 9.589, 11.874], [2.532, 8.408, 9.851], [1.994, 0.681, 5.789], [9.397, 4.352, 7.443], [1.26, 8.331, 10.916], [0.227, 0.538, 11.734], [9.614, 6.645, 16.626], [0.318, 4.438, 12.705], [2.749, 5.271, 13.649], [5.011, 2.874, 6.154], [5.503, 6.865, 5.854], [4.252, 7.87, 5.862], [8.017, 7.456, 10.552], [1.336, 7.071, 11.939], [0.944, 1.082, 10.395], [9.069, 6.907, 8.168], [4.816, 9.271, 5.146], [-0.033, 8.147, 9.961], [3.154, 5.566, 11.098], [7.092, 3.308, 11.515], [2.5, 8.381, 8.21], [2.096, 2.129, 6.545], [8.59, 2.023, 6.347], [2.746, 6.403, 12.429], [5.71, 4.23, 5.573], [5.738, 3.947, 8.838], [9.572, 4.877, 11.789], [8.686, 3.54, 11.588], [7.519, 0.537, 11.225], [5.655, 7.269, 11.245], [1.685, 7.072, 7.674], [0.053, 6.23, 5.936], [9.991, 10.393, 6.063], [1.025, 9.971, 6.288], [6.154, 4.294, 12.427], [6.66, 10.376, 8.525], [6.28, 5.552, 6.36], [3.852, 8.416, 7.329], [5.303, 1.534, 5.272], [3.381, 3.003, 6.12], [5.571, 2.79, 7.699], [1.128, 8.597, 5.46], [2.344, 5.334, 17.85], [5.718, 0.02, 5.72], [2.946, 6.941, 5.369], [8.0, 5.266, 20.085], [4.596, 9.176, 17.545], [6.222, 9.29, 21.911], [2.723, 9.943, 18.091], [9.908, 0.313, 17.962], [6.219, 4.043, 21.913], [6.289, 2.767, 14.682], [7.972, 3.717, 23.724], [7.971, 8.968, 23.724], [4.469, 5.158, 22.206], [9.634, 5.609, 17.956], [0.934, 5.355, 20.071], [6.294, 0.972, 19.545], [9.72, 9.291, 21.908], [0.978, 1.275, 23.671], [7.97, 10.406, 22.198], [9.651, 6.918, 19.615], [2.72, 6.488, 19.512], [6.138, 6.778, 19.657], [9.723, 1.317, 21.717], [4.472, 1.275, 23.67], [2.718, 4.044, 21.913], [3.225, 2.302, 14.584], [0.38, 6.321, 15.678], [4.472, 10.405, 22.199], [2.899, 2.002, 17.701], [0.968, 3.715, 23.731], [8.082, 0.37, 20.1], [8.89, 8.956, 14.256], [6.221, 6.567, 21.721], [2.72, 7.821, 23.303], [4.404, 7.797, 19.099], [2.72, 2.568, 23.298], [2.796, 0.94, 16.021], [9.721, 2.571, 23.299], [7.129, 3.893, 16.39], [7.751, 4.131, 18.418], [0.966, 8.968, 23.725], [0.97, 5.156, 22.206], [9.867, 1.348, 19.584], [6.745, 9.784, 14.594], [2.723, 1.321, 21.711], [4.434, 0.35, 20.088], [2.619, 1.064, 19.466], [4.466, 3.715, 23.727], [0.694, 9.438, 17.667], [2.48, 5.525, 15.75], [9.724, 4.04, 21.912], [7.963, 1.278, 23.668], [7.892, 7.802, 19.644], [0.977, 6.528, 23.675], [0.969, 10.407, 22.198], [5.529, 7.755, 16.503], [2.725, 6.571, 21.719], [2.719, 9.296, 21.916], [9.72, 6.567, 21.721], [7.972, 6.527, 23.676], [1.03, 3.92, 15.258], [6.204, 5.974, 15.985], [6.219, 1.318, 21.712], [4.472, 8.965, 23.724], [6.221, 7.819, 23.303], [6.497, 5.749, 18.009], [6.505, 2.805, 19.017], [9.721, 7.823, 23.3], [1.156, 2.52, 19.662], [1.034, 7.789, 19.183], [6.218, 2.57, 23.296], [7.972, 5.157, 22.204], [4.471, 6.524, 23.68], [9.43, 3.058, 18.559], [0.956, 10.508, 20.029], [7.82, 9.369, 14.425], [2.996, 7.385, 15.782], [6.77, 6.25, 12.47], [0.805, 4.061, 18.52], [4.398, 8.196, 14.613], [6.06, 10.322, 17.978], [8.461, 3.314, 14.713], [7.305, 3.277, 15.22], [9.674, 8.063, 17.356], [0.573, 1.464, 12.986], [4.551, 3.618, 13.834], [1.639, 3.026, 13.403], [1.207, 10.335, 15.977], [8.739, 5.789, 12.861], [3.61, 7.646, 12.944], [9.875, 4.859, 14.539], [8.347, 6.163, 15.742], [6.034, 6.823, 14.16], [4.137, 10.008, 15.706], [4.517, 4.886, 15.546], [4.444, 5.486, 20.117]]}, "run_times": ["melt and quench of 2 cells with the learned potential PET-MAD, 64 runs (165 atoms): 2,082 to 5,912 s each on 4 vCPUs (AMD EPYC, Intel Xeon).", "r²SCAN relaxation, 128 runs (165 atoms): 123 to 1,053 s each on 16 vCPUs (AMD EPYC, Intel Xeon).", "HSE06 single point, 4 runs (165 atoms): 531 to 640 s each on 16 vCPUs (AMD EPYC, Intel Xeon)."]}